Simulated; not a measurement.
{"material": "amorphous SiO₂/largely crystalline HfO₂ with an oxide layer of 50% Al and 50% Ta", "family": "dipole layers between amorphous silica and largely crystalline hafnia", "design": {"dopant": "Ta", "codopant": "Al", "share": 50}, "added_cations_1e14_per_cm2": {"Al": 3.63, "Ta": 3.63}, "method": "Learned potentials made this structure. NEP89 quenched the two films, and PET-MAD relaxed them, and then, with every mass set to 25 u, melted the middle of the stack at 5000 K, held it at 3200 K for 4.5 ps, cooled it to 1400 K in 9 ps and then to 100 K, and relaxed it. r²SCAN at 500 eV (PAW, Γ point, dipole correction) then relaxed it for up to 12 steps, towards 0.12 eV/Å. Atoms tagged 0 stayed where the potentials put them, and those tagged 2 moved as one body. The undoped stacks' and crystalline oxides' values were calculated beforehand in the DFT code, with the same PAW files. A threshold shift is the vacuum step of a blank, which is the same stack with a layer of HfO₂, less this stack's.", "check_against_measurements": "This method missed its check: for six elements, differences between mean shifts were 0.32 V off, where 0.25 was allowed and predicting no change gives 0.44. That supports a large change's direction, and not its size. The other quantities are unchecked. Measured with Al alone, in other stacks: +40 mV for each 10¹⁴/cm² (Suarez-Segovia et al., IEEE Electron Device Letters), and +0.12 V for 0.56 nm of its oxide (Zheng et al., IEEE Transactions on Electron Devices, 2022).", "limits": "There is no silicon channel, gate metal or fixed charge, and the layer was put at the interface by hand. The potentials have no explicit long-range electrostatics. PET-MAD's energies favour large dipoles more than r²SCAN's do, so it probably exaggerates differences between layers. The slab's free faces can set its gap. The melt's height is fixed by an assumed volume for each oxide, which the added thickness mostly repeats.", "note": "This is one small glass. Its step scatters from glass to glass by 0.6 to 1.2 V, depending on the layer, so only the mean of many is a prediction. A state's shares are as the DFT code divides it among the atoms, and another division would give other shares.", "zero_of_the_shifts": "The blank only adds HfO₂ to HfO₂, which should shift nothing, yet its vacuum step lies 0.26 ± 0.05 V from that of the stack with no layer, for an unknown cause. So the zero of these shifts is unsure by about that much, and those from the blank were mostly more negative than the measured ones.", "threshold_shift_of_all_cells_V": {"mean": 0.101, "standard_error": 0.066, "cells": 125, "mean_from_the_stack_with_no_layer": 0.368}, "r2SCAN": {"vacuum_step_hafnia_less_silica_eV": -2.149, "slab_gap_eV": 4.076, "highest_filled_state_shares": {"O": 0.95, "Si": 0.03, "Hf": 0.0, "Ta": 0.0, "Al": 0.01}, "lowest_empty_state_shares": {"O": 0.39, "Si": 0.0, "Hf": 0.61, "Ta": 0.0, "Al": 0.0}, "threshold_shift_V": 0.469, "largest_force_left_eV_per_angstrom": 0.086, "dopants": {"Al": {"effective_coordination_number": 3.78, "oxygen_bond_angstrom": 1.757, "share_of_its_oxygens_on_Si": 0.23, "share_of_its_oxygens_on_Hf": 0.31}, "Ta": {"effective_coordination_number": 4.74, "oxygen_bond_angstrom": 1.916, "share_of_its_oxygens_on_Si": 0.25, "share_of_its_oxygens_on_Hf": 0.5}}, "Si_O_Si_bridges": 43, "oxygens_on_one_Si": 10, "O_O_bonds": 0}, "structure_from_the_learned_potentials": {"cell_angstrom": [10.5, 10.5, 29.0], "elements": "O O Si O O Si O Si Si O O O Si O O O O O O O O O O Si O O O O O Si Si O Si Si O O O O Si O O O O Si Si O Si Si Si O O Si Si O Si O O O Si O O O Si O Si O O Si O O O Si O O Hf O O O Hf O Hf O O O O O O Hf O O Hf O O O O O Hf O Hf O Hf O Hf O Hf Hf O Hf Hf Hf O Hf O O Hf O O Hf O Hf O Hf O O O O O O O O Hf Hf O Hf O O O O Hf O Hf O O O O Ta O Ta Al O Al O O O Ta O O O Al O O Al O O O O O Ta", "tags": "101110010000011110111100011001100101111000100010100000101101001000011010121221211211122112111121122211222212222121212122112212211112111222211212111111111111111111111111", "positions_angstrom": [[5.827, 9.005, 13.187], [4.267, 9.809, 8.743], [1.417, 1.158, 13.07], [8.903, 2.639, 14.215], [10.358, 1.282, 12.539], [1.011, 0.326, 6.696], [6.202, 9.382, 6.823], [6.475, 10.206, 12.263], [4.406, 6.244, 7.165], [1.91, 1.123, 5.595], [3.037, 5.492, 7.555], [6.726, 3.792, 5.135], [10.164, 8.204, 6.583], [1.03, 6.332, 9.967], [7.638, 0.604, 13.036], [0.011, 8.851, 12.002], [9.883, 4.199, 10.406], [7.624, 4.59, 7.553], [2.168, 9.442, 10.475], [4.567, 3.207, 11.314], [9.393, 1.668, 16.599], [3.289, 1.251, 9.919], [8.337, 10.475, 7.813], [10.288, 6.881, 9.125], [7.386, 8.302, 8.862], [1.806, 3.946, 9.312], [7.383, 9.52, 11.072], [5.408, 3.419, 7.417], [9.9, 5.67, 8.119], [1.606, 8.961, 11.934], [3.976, 1.7, 11.33], [10.489, 1.35, 7.401], [3.357, 1.663, 6.121], [0.941, 4.759, 10.429], [8.288, 2.269, 6.482], [6.866, 2.181, 15.73], [1.597, 4.889, 11.945], [0.53, 3.931, 16.46], [7.73, 8.054, 10.416], [9.252, 4.658, 5.631], [2.946, 2.609, 7.402], [0.332, 9.541, 5.97], [2.633, 1.843, 12.262], [2.288, 4.052, 7.731], [7.985, 3.82, 6.163], [8.599, 2.178, 9.117], [8.462, 3.356, 10.226], [4.647, 9.438, 7.202], [2.834, 10.329, 9.285], [0.233, 6.815, 5.948], [1.908, 10.267, 7.92], [6.268, 4.406, 8.406], [8.918, 1.454, 7.72], [4.84, 5.424, 5.799], [8.408, 2.652, 15.744], [10.433, 8.205, 8.197], [2.287, 7.534, 12.368], [6.991, 4.061, 9.85], [7.622, 9.087, 7.477], [9.156, 7.269, 10.247], [4.16, 0.255, 6.349], [5.475, 5.844, 8.373], [8.803, 1.746, 12.86], [4.175, 7.852, 6.955], [10.364, 5.351, 6.587], [8.543, 8.26, 6.424], [1.026, 4.237, 6.73], [1.597, 6.177, 13.006], [0.145, 6.556, 13.542], [4.233, 2.712, 5.205], [8.242, 2.687, 11.672], [5.255, 3.833, 5.82], [5.944, 5.984, 18.024], [6.608, 0.726, 23.804], [6.628, 2.277, 19.632], [6.611, 4.226, 23.814], [1.356, 0.724, 23.805], [5.441, 0.753, 20.272], [2.652, 9.467, 23.436], [2.583, 7.852, 19.538], [6.812, 6.224, 19.786], [9.378, 2.474, 22.045], [5.288, 4.479, 16.215], [0.055, 0.639, 20.213], [3.189, 2.861, 16.755], [9.049, 7.726, 23.857], [6.656, 5.973, 21.853], [4.587, 4.455, 18.176], [3.001, 4.17, 19.585], [6.653, 9.476, 21.847], [1.792, 6.027, 19.667], [7.152, 5.469, 14.139], [1.23, 7.847, 16.459], [5.435, 7.669, 20.283], [6.657, 2.483, 21.851], [0.437, 5.973, 18.219], [9.896, 4.158, 18.199], [1.404, 5.97, 21.853], [2.655, 2.47, 23.439], [6.608, 7.727, 23.806], [6.225, 9.451, 19.596], [2.608, 0.638, 19.662], [7.904, 9.473, 23.431], [4.124, 9.469, 22.045], [10.49, 0.724, 22.331], [7.905, 2.472, 23.435], [5.237, 9.338, 17.948], [7.905, 5.973, 23.438], [2.653, 5.968, 23.44], [10.49, 7.723, 22.332], [3.798, 7.72, 23.863], [5.412, 9.356, 16.02], [3.803, 4.219, 23.865], [4.586, 0.642, 15.597], [5.239, 7.721, 22.335], [0.667, 2.345, 18.321], [4.127, 5.971, 22.052], [9.449, 0.918, 18.519], [1.356, 7.72, 23.808], [10.493, 4.224, 22.335], [1.382, 0.384, 16.629], [1.5, 9.485, 19.762], [9.049, 0.721, 23.856], [9.376, 9.474, 22.039], [8.377, 4.123, 16.528], [3.797, 0.715, 23.858], [1.407, 2.48, 21.852], [7.798, 8.05, 19.391], [0.404, 4.191, 20.143], [8.566, 5.594, 18.994], [6.983, 5.686, 16.096], [5.244, 4.223, 22.339], [6.294, 7.494, 15.312], [1.897, 2.479, 19.886], [5.47, 2.6, 18.03], [4.129, 2.473, 22.051], [1.403, 9.471, 21.849], [9.052, 4.221, 23.859], [5.238, 0.721, 22.333], [5.78, 4.271, 20.043], [9.46, 7.425, 18.452], [1.36, 4.223, 23.813], [8.557, 2.758, 19.061], [9.377, 5.973, 22.049], [6.886, 7.051, 11.392], [6.383, 7.007, 13.244], [3.072, 5.813, 17.629], [5.008, 2.446, 15.786], [4.679, 4.159, 12.734], [1.9, 10.097, 13.104], [0.494, 9.435, 16.333], [4.901, 5.855, 12.854], [4.659, 3.072, 14.078], [8.535, 7.156, 16.625], [1.431, 2.293, 16.321], [7.645, 0.409, 19.105], [3.83, 7.987, 15.703], [2.441, 5.765, 14.379], [8.184, 8.463, 15.396], [7.316, 9.781, 16.072], [8.189, 7.906, 13.667], [9.892, 8.111, 13.433], [9.897, 9.096, 15.014], [10.276, 9.42, 18.067], [5.195, 0.653, 11.765], [1.426, 1.972, 14.479], [0.134, 7.706, 20.198], [2.614, 6.726, 16.031]]}, "structure_after_r2SCAN": {"cell_angstrom": [10.5, 10.5, 29.0], "elements": "O O Si O O Si O Si Si O O O Si O O O O O O O O O O Si O O O O O Si Si O Si Si O O O O Si O O O O Si Si O Si Si Si O O Si Si O Si O O O Si O O O Si O Si O O Si O O O Si O O Hf O O O Hf O Hf O O O O O O Hf O O Hf O O O O O Hf O Hf O Hf O Hf O Hf Hf O Hf Hf Hf O Hf O O Hf O O Hf O Hf O Hf O O O O O O O O Hf Hf O Hf O O O O Hf O Hf O O O O Ta O Ta Al O Al O O O Ta O O O Al O O Al O O O O O Ta", "tags": "101110010000011110111100011001100101111000100010100000101101001000011010121221211211122112111121122211222212222121212122112212211112111222211212111111111111111111111111", "positions_angstrom": [[5.782, 8.928, 13.173], [4.267, 9.809, 8.743], [1.365, 1.066, 12.939], [8.917, 2.527, 14.11], [10.315, 1.174, 12.384], [1.011, 0.326, 6.696], [6.202, 9.382, 6.823], [6.426, 10.129, 12.231], [4.406, 6.244, 7.165], [1.91, 1.123, 5.595], [3.037, 5.492, 7.555], [6.726, 3.792, 5.135], [10.164, 8.204, 6.583], [1.019, 6.315, 9.972], [7.6, 0.532, 12.972], [-0.001, 8.739, 11.91], [9.859, 4.189, 10.402], [7.624, 4.59, 7.553], [2.186, 9.36, 10.447], [4.557, 3.129, 11.21], [9.23, 1.455, 16.455], [3.247, 1.221, 9.867], [8.337, 10.475, 7.813], [10.288, 6.881, 9.125], [7.386, 8.302, 8.862], [1.79, 3.92, 9.292], [7.35, 9.426, 11.078], [5.408, 3.419, 7.417], [9.9, 5.67, 8.119], [1.593, 8.865, 11.885], [3.955, 1.631, 11.268], [10.489, 1.35, 7.401], [3.357, 1.663, 6.121], [0.919, 4.725, 10.39], [8.288, 2.269, 6.482], [6.758, 2.013, 15.469], [1.617, 4.794, 11.88], [0.4, 3.722, 16.323], [7.697, 7.983, 10.39], [9.252, 4.658, 5.631], [2.946, 2.609, 7.402], [0.332, 9.541, 5.97], [2.596, 1.763, 12.178], [2.288, 4.052, 7.731], [7.985, 3.82, 6.163], [8.599, 2.178, 9.117], [8.442, 3.355, 10.211], [4.647, 9.438, 7.202], [2.822, 10.287, 9.271], [0.233, 6.815, 5.948], [1.908, 10.267, 7.92], [6.268, 4.406, 8.406], [8.918, 1.454, 7.72], [4.84, 5.424, 5.799], [8.299, 2.465, 15.585], [10.433, 8.205, 8.197], [2.27, 7.448, 12.361], [6.979, 4.066, 9.85], [7.622, 9.087, 7.477], [9.127, 7.208, 10.241], [4.16, 0.255, 6.349], [5.475, 5.844, 8.373], [8.775, 1.653, 12.75], [4.175, 7.852, 6.955], [10.364, 5.351, 6.587], [8.543, 8.26, 6.424], [1.026, 4.237, 6.73], [1.571, 6.066, 12.935], [0.094, 6.41, 13.414], [4.233, 2.712, 5.205], [8.195, 2.646, 11.628], [5.255, 3.833, 5.82], [5.838, 5.747, 17.844], [6.458, 0.468, 23.604], [6.492, 2.017, 19.432], [6.461, 3.967, 23.614], [1.206, 0.466, 23.605], [5.292, 0.504, 20.069], [2.502, 9.208, 23.236], [2.442, 7.597, 19.405], [6.689, 5.995, 19.594], [9.228, 2.216, 21.845], [5.171, 4.288, 16.046], [-0.082, 0.396, 20.027], [3.105, 2.683, 16.626], [8.899, 7.468, 23.657], [6.506, 5.714, 21.652], [4.472, 4.213, 18.006], [2.863, 3.896, 19.414], [6.503, 9.218, 21.647], [1.672, 5.757, 19.479], [6.994, 5.261, 13.949], [1.179, 7.698, 16.319], [5.297, 7.424, 20.081], [6.507, 2.224, 21.65], [0.321, 5.746, 18.029], [9.754, 3.93, 18.04], [1.254, 5.712, 21.652], [2.505, 2.212, 23.238], [6.458, 7.469, 23.606], [6.073, 9.206, 19.374], [2.467, 0.38, 19.479], [7.754, 9.214, 23.231], [3.974, 9.21, 21.845], [10.34, 0.466, 22.131], [7.755, 2.214, 23.235], [5.126, 9.145, 17.708], [7.755, 5.714, 23.238], [2.503, 5.709, 23.24], [10.34, 7.464, 22.132], [3.648, 7.462, 23.662], [5.332, 9.19, 15.775], [3.653, 3.96, 23.664], [4.469, 0.467, 15.384], [5.089, 7.462, 22.135], [0.524, 2.102, 18.146], [3.977, 5.712, 21.852], [9.301, 0.682, 18.341], [1.206, 7.461, 23.608], [10.343, 3.965, 22.135], [1.272, 0.203, 16.432], [1.36, 9.228, 19.568], [8.899, 0.462, 23.656], [9.226, 9.216, 21.839], [8.241, 3.919, 16.386], [3.647, 0.456, 23.658], [1.257, 2.222, 21.651], [7.654, 7.815, 19.174], [0.267, 3.951, 19.959], [8.454, 5.375, 18.83], [6.866, 5.472, 15.915], [5.094, 3.964, 22.139], [6.232, 7.3, 15.158], [1.755, 2.21, 19.698], [5.397, 2.372, 17.801], [3.979, 2.214, 21.851], [1.253, 9.213, 21.648], [8.902, 3.963, 23.658], [5.088, 0.462, 22.132], [5.632, 4.02, 19.852], [9.339, 7.198, 18.266], [1.21, 3.964, 23.613], [8.422, 2.514, 18.904], [9.227, 5.715, 21.848], [6.783, 6.956, 11.27], [6.281, 6.869, 13.109], [2.97, 5.608, 17.538], [4.902, 2.265, 15.593], [4.6, 4.083, 12.622], [1.854, 10.012, 13.046], [0.395, 9.253, 16.165], [4.758, 5.786, 12.716], [4.516, 2.954, 13.921], [8.448, 6.92, 16.437], [1.347, 2.115, 16.181], [7.499, 0.168, 18.916], [3.791, 7.758, 15.572], [2.376, 5.588, 14.301], [8.099, 8.244, 15.237], [7.237, 9.579, 15.893], [8.125, 7.689, 13.508], [9.824, 7.946, 13.283], [9.8, 8.894, 14.862], [10.159, 9.2, 17.879], [5.152, 0.564, 11.718], [1.347, 1.879, 14.341], [-0.022, 7.484, 20.009], [2.544, 6.544, 15.937]]}, "run_times": ["melt and quench of 2 cells with the learned potential PET-MAD, 64 runs (168 atoms): 2,241 to 5,120 s each on 4 vCPUs (AMD EPYC, Intel Xeon).", "r²SCAN relaxation, 128 runs (168 atoms): 85 to 1,260 s each on 16 vCPUs (AMD EPYC, Intel Xeon).", "HSE06 single point, 3 runs (168 atoms): 426 to 1,190 s each on 16 vCPUs (AMD EPYC, Intel Xeon)."]}